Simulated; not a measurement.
{"formula": "Pb3RuO7", "space_group": "Cmmm", "property": "relaxed structure and formation energy", "method": {"name": "r²SCAN", "program": "dft", "known_error": "On oxides and halides in our tests, it missed measured formation enthalpies by 0.07 eV per atom and volumes by 1% on average. Its competing phases and elements may have used any of our builds. Put on one zero, their energies agreed within 0.13 meV per atom in nine of ten, but about one magnetic run in fifty ended in another state."}, "notes": ["A learned potential took the relaxation's first steps, and DFT finished it. No distortion of lower symmetry was looked for, except any that an order of spins or orbitals brings, so the crystal may be unstable against one.", "The values with spin–orbit coupling rest on a further run, with no atom moved and the spins started along c. All the others leave it out. In our tests on four compounds of Pb, formation energies lay 0.12 eV per atom below measured enthalpies on average without the coupling, and 0.03 below with it.", "The hull is built from a list of measured and predicted phases of these elements, in the same method. Most of those were relaxed by a learned potential and then loosely by DFT, which in a few left the potential's cell as it was.", "In our tests the cohesive energies of 22 transition metals missed by 0.4 eV per atom on average, and a compound carries its elements' errors in proportion.", "Without spin–orbit coupling, which lowers free atoms of Tl, Pb, Bi and Po, the cohesive energy is too high.", "A label such as Pb1 counts that element's sites, in the structure's order.", "The formation energy is relative to fcc Pb, hcp Ru and O₂ molecules.", "Our list of phases has no other structure of this formula, so none was compared.", "Without a U, r²SCAN can turn an insulating oxide or halide with moments into a metal.", "The magnetic orders were compared without spin–orbit coupling, which is strong on Ru, and can change which is lowest.", "r²SCAN can give a metal moments that are too large, or that the real one lacks, and can choose the wrong order."], "caution": "Some of these results are doubtful; see the notes after them.", "values": {"formation_energy_eV_per_atom": -1.102, "energy_above_hull_meV_per_atom": 21, "cohesive_energy_eV_per_atom": 4.25, "band_gap_eV": 0.0, "states_at_fermi_level_per_eV_per_atom": 0.17, "unenhanced_sommerfeld_coefficient_mJ_per_K2_per_mol_of_atoms": 0.41, "density_g_per_cm3": 9.05, "volume_Å3_per_atom": 13.92, "magnetic_order": "antiferromagnetic", "kind_of_order_is_decided_in_this_method": true, "net_moment_μB_per_formula_unit": 0.0, "formation_energy_with_spin_orbit_eV_per_atom": -1.024, "band_gap_with_spin_orbit_eV": 0.0, "states_at_fermi_level_with_spin_orbit_per_eV_per_atom": 0.18, "dimensions_of_bonding": 3, "is_polar": false, "nearest_neighbours_Å": {"Ru–O": 1.84, "Pb–O": 2.15}, "neighbours": {"Pb1": "8 O (4 at 2.53 and 4 at 2.75 Å) [distorted PbO₈ cube]", "Pb2": "6 O (2 at 2.15 and 4 at 2.32 Å) [PbO₆ octahedron, angles 75 to 105°]", "Ru": "6 O (2 at 1.84 and 4 at 2.00 Å) [RuO₆ octahedron, angles 87 to 93°]", "O1": "2 Ru at 1.84 Å (180° apart)", "O2": "4 Pb (2 at 2.15 and 2 at 2.53 Å, the nearest two 126° apart)", "O3": "1 Ru at 2.00 Å and 3 Pb (2 at 2.32 and 1 at 2.75 Å)"}, "shortest_distances_of_other_pairs_Å": {"Pb–Pb": 3.69, "Ru–Ru": 3.69, "Pb–Ru": 3.79}, "lowest_mixture_of_other_formulas": [{"formula": "Pb14Ru10O39", "space_group": "Amm2", "share_of_atoms": 0.573, "formation_energy_eV_per_atom": -1.23, "structure_is_by_analogy": true}, {"formula": "PbO2", "space_group": "P4_2/mnm", "share_of_atoms": 0.396, "formation_energy_eV_per_atom": -0.964}, {"formula": "Pb3O4", "space_group": "P4_2/mbc", "share_of_atoms": 0.032, "formation_energy_eV_per_atom": -1.166, "structure_is_from": "the Materials Project"}], "energy_above_that_mixture_meV_per_atom": 21}, "structure": {"cell": {"a": 7.685, "b": 10.806, "c": 3.687}, "sites": [["Pb", "2a", 0, 0, 0], ["Pb", "4f", 0.25, 0.25, 0.5], ["Ru", "2b", 0.5, 0, 0], ["O", "2c", 0.5, 0, 0.5], ["O", "4j", 0, 0.1601, 0.5], ["O", "8p", 0.1897, 0.373, 0]], "relaxed_in": "r²SCAN", "before_relaxation": {"source": "a calculated one from the Alexandria database", "space_group": "Cmmm", "cell": {"a": 7.767, "b": 10.999, "c": 3.713}, "sites": [["Pb", "2a", 0, 0, 0], ["Pb", "4f", 0.25, 0.25, 0.5], ["Ru", "2b", 0.5, 0, 0], ["O", "2c", 0.5, 0, 0.5], ["O", "4j", 0, 0.1565, 0.5], ["O", "8p", 0.1917, 0.3751, 0]]}}, "notes_on_the_results": {"notes": ["The states at the Fermi level are averaged over about 0.1 eV. Its bands overlap so little that this average may be what gives it most of them, so they and the Sommerfeld coefficient are only rough.", "Through its 8 O, Pb1 shares edges with 10 Pb and 2 Ru. Through its 6 O, Pb2 shares edges with 6 Pb, and corners with 2 Pb (Pb–O–Pb 126°) and 4 Ru. Through its 6 O, Ru shares edges with 2 Pb, and corners with 8 Pb and 2 Ru (Ru–O–Ru 180°).", "The relaxed crystal is itself among the listed phases, one from Alexandria.", "It has no gap, as the valence and conduction bands overlap, by at least 0.17 eV.", "With spin–orbit coupling it has no gap, as the valence and conduction bands overlap by at least 0.15 eV. Without it there is none, as they overlap by at least 0.17 eV. The two overlaps come from different k-points, so a change in them needn't all be the coupling's."]}, "run_times": {"relaxation_and_ground_state": ["The learned potential PET-MAD, first guess at the structure, which DFT may not use (11 atoms): 9 s on 4 vCPUs (Intel Xeon).", "r²SCAN single point, 8 runs: from 9 s (11 atoms, 120 k-points, light settings) to 25 s (22 atoms, 60 k-points, spin-polarised, light settings) on 4 vCPUs (Intel Xeon), summing to 2.6 min.", "r²SCAN single point, 6 runs (spin-polarised): from 7 s (22 atoms, 64 k-points, light settings) to 30 s (22 atoms, 320 k-points) on 16 vCPUs (AMD EPYC), summing to 88 s.", "r²SCAN relaxation, 3 runs (spin-polarised): from 19 s (11 atoms, 250 k-points, 7 steps) to 36 s (11 atoms, 600 k-points, 11 steps) on 16 vCPUs (AMD EPYC), summing to 87 s.", "r²SCAN single point with band energies, 3 runs (22 atoms, 320 k-points, spin-polarised): from 20 s (bands at 34 k-points) to 69 s (bands at 95 k-points) on 16 vCPUs (AMD EPYC), summing to 2.4 min.", "r²SCAN single point with density of states (22 atoms, 64 k-points, 512-point k-mesh for the density of states, spin-polarised): 28 s on 16 vCPUs (AMD EPYC).", "r²SCAN+SOC single point with density of states (22 atoms, 64 k-points, 512-point k-mesh for the density of states): 95 s on 16 vCPUs (AMD EPYC).", "r²SCAN+SOC single point with band energies (22 atoms, 64 k-points, bands at 13 k-points): 34 s on 16 vCPUs (AMD EPYC).", "Together these used 2.3 vCPU-hours."]}}